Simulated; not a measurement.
{"formula": "NbIrS4", "space_group": "Pmn2_1", "property": "surface energy and band edges", "of": {"face": "(0 0 1)", "terminations": ["2 S, with 2 S at 0.35 Å and Nb2Ir2 at 1.60 Å beneath it as cut", "S, with S at 0.09 Å, S at 0.34 Å, S at 0.45 Å and Nb2Ir2 at 1.65 Å beneath it as cut"]}, "method": {"name": "r²SCAN+rVV10 on a slab, with HSE06 for the band edges that are marked so", "program": "dft", "known_error": "In our tests on ten faces, ionisation energies were on average 0.4 eV off in HSE06 and 0.8 in r²SCAN, and up to 1.1 and 1.7 too low (MgO), and seven faces' affinities 0.3 and 0.4 eV off on average, and up to 0.9 and 1.2; the surface energy is untested."}, "notes": ["Layers, chains or molecules can stay where the learned potential left them, with forces under the limit, so the outer atoms' moves are unsure.", "The cut breaks no bond between nearest neighbours.", "The slab's two sides differ, so its energy and stress are their means, and any pair of numbers is in the order of the terminations.", "The slab is bare and stoichiometric. A learned potential (PET-OMat) chose its cut and starting positions, from which r²SCAN+rVV10 relaxed it, with its middle held. A reconstruction may have been missed.", "The values leave out spin–orbit coupling."], "caution": "Some of these results are doubtful; see the notes after them.", "structure": {"cell": {"a": 3.474, "b": 11.287, "c": 11.796}, "sites": [["Ir", "2a", 0, 0.0348, 0], ["Ir", "2a", 0, 0.2421, 0.496], ["Nb", "2a", 0, 0.5507, 1.0029], ["Nb", "2a", 0, 0.7575, 0.4954], ["S", "2a", 0, 0.0583, 0.3949], ["S", "2a", 0, 0.1867, 0.8596], ["S", "2a", 0, 0.3487, 0.1102], ["S", "2a", 0, 0.3921, 0.6385], ["S", "2a", 0, 0.5555, 0.3895], ["S", "2a", 0, 0.7003, 0.8656], ["S", "2a", 0, 0.8513, 0.1004], ["S", "2a", 0, 0.9093, 0.6308]], "relaxed_in": "r²SCAN+rVV10", "starting_structure": "a guess, made by putting other elements into another crystal's structure, and relaxing or resizing it with learned potentials", "slab": {"atoms": 48, "thickness_A": 23.6, "surface_cell": {"a": 3.47, "b": 11.29, "gamma": 90.0}}}, "values": {"mean_surface_energy_J_per_m2": 0.19, "cleavage_energy_meV_per_A2": 23.7, "ionisation_energy_eV": [5.88, 6.08], "electron_affinity_eV": [5.51, 5.72], "ionisation_energy_hse06_eV": [6.18, 6.39], "electron_affinity_hse06_eV": [5.32, 5.52], "mean_tensile_surface_stress_averaged_over_directions_N_per_m": 0.1, "outer_atoms_move_out_from_slab_middle_A": [{"S": 0.01}, {"S": 0.01}]}, "ground_state": {"method": "r²SCAN+rVV10", "program": "dft", "energy_above_hull_meV_per_atom": 0, "magnetic_order": "none"}, "notes_on_the_results": {"notes": ["Those differ slightly, which adds to the error of any difference between the runs, and can by itself fail a check.", "The band edges in HSE06 rest on its gap for the crystal, of 0.87 eV. In our tests on eight semiconductors of Ru or Ir, HSE06's gaps were 0.3 eV wider than measured on average, and r²SCAN's were the nearer in six.", "The remaining notes are on the crystal's structure and ground state.", "Learned potentials relaxed some other structures of this formula and put them higher, and DFT didn't calculate them, so one may still be lower.", "In r²SCAN+rVV10, a gap as narrow as this crystal's is often half the real one, or less."]}, "run_times": {"this_property": ["The learned potential PET-OMat, first guess at the structure, which DFT may not use (24 atoms): 10 s on 4 vCPUs (Intel Xeon).", "The learned potential PET-OMat, screening and relaxations of candidate slabs, 2 runs (at most 128 atoms): 1.8 min (1 face) and 6.8 min (13 faces) on 16 vCPUs (AMD EPYC).", "r²SCAN+rVV10 single point, 9 runs: from 10 s (24 atoms, 27 k-points, cell with vacuum) to 4.5 min (120 atoms, 9 k-points, cell with vacuum) on 16 vCPUs (AMD EPYC), summing to 10 min.", "r²SCAN+rVV10 single point (24 atoms, 10 k-points, cell with vacuum): 28 s on 4 vCPUs (AMD EPYC).", "r²SCAN+rVV10 relaxation in a fixed cell, 4 runs (cell with vacuum): from 20 s (24 atoms, 14 k-points, 5 steps) to 3.9 min (120 atoms, 7 k-points, 7 steps) on 16 vCPUs (AMD EPYC), summing to 6.6 min.", "r²SCAN+rVV10 single point with band energies, 3 runs: from 11 s (24 atoms, 48 k-points, bands at 1 k-point) to 4.7 min (120 atoms, 9 k-points, bands at 16 k-points, cell with vacuum) on 16 vCPUs (AMD EPYC), summing to 5.8 min.", "r²SCAN+rVV10 single point with band energies (24 atoms, 32 k-points, bands at 1 k-point): 26 s on 4 vCPUs (AMD EPYC).", "HSE06 single point with band energies (24 atoms, 32 k-points, bands at 2 k-points): 74 s on 32 vCPUs (AMD EPYC).", "HSE06 single point (24 atoms, 32 k-points): 2.3 min on 32 vCPUs (AMD EPYC).", "HSE06 single point, 2 runs (cell with vacuum): 43 s (24 atoms, 10 k-points) and 6.5 min (72 atoms, 5 k-points) on 16 vCPUs (AMD EPYC).", "Together these used 12 vCPU-hours.", "These runs were for 2 cuts of its faces together."]}}